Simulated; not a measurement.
{"formula": "Rh4IrPt3", "space_group": "C2/m", "property": "Bader charges", "method": {"name": "r²SCAN, with Bader's analysis of the density", "program": "our DFT code", "known_error": "In our tests on over 100 crystals, our DFT code's and VASP's mean charges of an element differed by 0.01 e in the median, and by about 0.3 e at most, in perchlorates, where our DFT code's match a calculation with all the electrons."}, "notes": ["A Bader charge is not an oxidation state: in a salt it's usually smaller, and in an alloy it also counts how the atoms share the space.", "Our own script averages the atoms' charges, and gives any maximum of the density on a bond between two like atoms of a non-metal or metalloid to those atoms.", "Electrons between the atoms, as in an electride, count as an atom's unless the density has a maximum there.", "The values leave out spin–orbit coupling."], "values": {"mean_charges_e": {"Rh": 0.17, "Ir": -0.01, "Pt": -0.22}, "mean_basin_volumes_Å3": {"Rh": 13.3, "Ir": 15.0, "Pt": 15.5}}, "structure": {"cell": {"a": 8.628, "b": 3.852, "c": 7.725, "beta": 116.6}, "sites": [["Rh", "4i", 0.2501, 0, 0.3728], ["Rh", "4i", 0.25, 0, 0.8772], ["Ir", "2a", 0, 0, 0], ["Pt", "2c", 0, 0, 0.5], ["Pt", "4i", 0.4984, 0, 0.7544]], "relaxed_in": "r²SCAN", "starting_structure": "a calculated one from the Alexandria database"}, "ground_state": {"method": "r²SCAN", "program": "our DFT code", "energy_above_hull_meV_per_atom": 18, "magnetic_order": "none"}, "run_times": {"this_property": ["Our DFT code, r²SCAN single point with Bader charges (8 atoms, 810 k-points): 15 s on 16 vCPUs (AMD EPYC)."]}}